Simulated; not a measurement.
{"formula": "NiIr2", "space_group": "I4/mmm", "property": "plasma frequency and Fermi velocity", "method": {"name": "r²SCAN", "program": "The DFT code and BoltzTraP2 26.3.1", "known_error": "In our tests on 28 metals, its plasma frequencies missed the measured ones by 13% in the median and were mostly too high, most of all in the magnets Fe and FeSn, at 1.7 and 2.6 times the measured."}, "notes": ["BoltzTraP2 interpolated the bands from 1066 irreducible k-points. The sums over the Fermi surface are at 300 K, without spin–orbit coupling. The plasma frequency is Drude's, unscreened. All electrons are taken to have one mean free path λ, which isn't calculated. Correlations that make electrons heavier are left out."], "values": {"plasma_frequency_eV": 7.57, "rms_fermi_velocity_1e5_m_per_s": 5.37, "resistivity_times_mean_free_path_1e-16_ohm_m2": 4.89, "lowest_plasma_frequency_eV": 7.28, "highest_plasma_frequency_eV": 7.72, "resistivity_times_mean_free_path_along_best_axis_1e-16_ohm_m2": 4.64, "resistivity_times_mean_free_path_along_worst_axis_1e-16_ohm_m2": 5.49}, "structure": {"cell": {"a": 2.691, "c": 10.809}, "sites": [["Ni", "2a", 0, 0, 0], ["Ir", "4e", 0, 0, 0.3369]], "relaxed_in": "r²SCAN", "starting_structure": "a calculated one from the Alexandria database"}, "ground_state": {"method": "r²SCAN", "program": "dft", "energy_above_hull_meV_per_atom": 55, "magnetic_order": "none"}, "notes_on_the_results": {"notes": ["The plasma frequency is 7.72 eV in the ab plane and 7.28 along c, with a root mean square of 7.57. On their own k-mesh, these sums have 0.99 states per eV and atom at the Fermi level.", "The resistivity times λ is 4.64 × 10⁻¹⁶ Ω m² in the ab plane and 5.49 along c, with a harmonic mean of 4.89.", "The remaining notes are on the crystal's structure and ground state.", "Another structure of this formula, one from Alexandria in space group Immm, lies 47 meV per atom below the crystal."]}, "run_times": {"this_property": ["r²SCAN single point with band energies, 5 runs (3 atoms, 1,125 k-points): from 8 s (bands at 161 k-points) to 12 s (bands at 1,066 k-points) on 4 vCPUs (AMD EPYC), summing to 49 s.", "BoltzTraP2, band interpolation and Boltzmann transport, 3 runs (3 atoms, 7 bands): from 15 s (161 irreducible k-points) to 19 s (1,066 irreducible k-points) on 4 vCPUs (AMD EPYC), summing to 49 s.", "Together these used 6.5 vCPU-minutes."]}}